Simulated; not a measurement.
{"formula": "LaNbRuGe2", "space_group": "I-4m2", "property": "Bader charges", "method": {"name": "r²SCAN, with Bader's analysis of the density", "program": "our DFT code", "known_error": "In our tests on over 100 crystals, our DFT code's and VASP's mean charges of an element differed by 0.01 e in the median, and by about 0.3 e at most, in perchlorates, where our DFT code's match a calculation with all the electrons."}, "notes": ["A Bader charge is not an oxidation state: in a salt it's usually smaller, and in an alloy it also counts how the atoms share the space.", "Our own script averages the atoms' charges, and gives any maximum of the density on a bond between two like atoms of a non-metal or metalloid to those atoms.", "Electrons between the atoms, as in an electride, count as an atom's unless the density has a maximum there."], "structure": {"cell": {"a": 4.14, "c": 11.536}, "sites": [["La", "2a", 0, 0, 0], ["Nb", "2c", 0, 0.5, 0.25], ["Ru", "2d", 0, 0.5, 0.75], ["Ge", "4e", 0, 0, 0.3842]], "relaxed_in": "r²SCAN", "starting_structure": "a calculated one from the Alexandria database"}, "values": {"mean_charges_e": {"La": 1.49, "Nb": 1.02, "Ru": -0.76, "Ge": -0.87}, "mean_basin_volumes_Å3": {"La": 21.6, "Nb": 15.7, "Ru": 20.9, "Ge": 20.3}}, "ground_state": {"method": "r²SCAN", "program": "our DFT code", "energy_above_hull_meV_per_atom": 103, "magnetic_order": "none"}, "run_times": {"this_property": ["Our DFT code, r²SCAN single point with Bader charges (5 atoms, 864 k-points): 33 s on 4 vCPUs (Intel Xeon)."]}}